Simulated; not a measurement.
{"formula": "CaPtSn3", "space_group": "I4mm", "property": "Mössbauer parameters", "of": {"nucleus": "119Sn"}, "method": {"name": "r²SCAN", "program": "dft", "known_error": "In our tests its isomer shifts missed 27 measured ones by 0.12 mm/s on average, and its splittings were typically a quarter off, and too large for tin(II)."}, "notes": ["The parameters are for atoms at rest. Velocities are for the γ ray of 23.87 keV. The splitting has the sign of eQVzz, for the excited level's tabulated quadrupole moment Q of −132 mb (Stone, IAEA, INDC(NDS)-0833, 2021). A site's number counts its element's sites in the structure's order.", "The isomer shift is against CaSnO₃ or SnO₂, from the density at the nucleus by a straight line that is fitted to the measured shifts of 27 sites. How well it ranks similar crystals hasn't been tested.", "Spin–orbit coupling is left out, which can move the gradients at and beside Pt and Sn. In our tests it moved some heavy elements' by next to nothing, and Bi's in Bi₂Se₃ by over half.", "The remaining notes are on the crystal's structure and ground state.", "r²SCAN puts grey tin, the reference for Sn, about 0.1 eV per atom too far below white tin, the metal (against the real difference in Mehl et al., arXiv:2010.07168). So a metal's formation energy can be about 0.1 eV too high for each Sn atom, as our fit to measured intermetallics also finds, with a wide scatter. That changes its energy above the hull only where elemental Sn is a competing phase."], "structure": {"cell": {"a": 4.752, "c": 11.318}, "sites": [["Ca", "2a", 0, 0, 0], ["Pt", "2a", 0, 0, 0.3603], ["Sn", "2a", 0, 0, 0.5872], ["Sn", "4b", 0, 0.5, 0.2531]], "relaxed_in": "r²SCAN", "starting_structure": "a guess, made by putting other elements into another crystal's structure, and relaxing or resizing it with learned potentials"}, "values": {"sites": {"Sn1": {"isomer_shift_mm_per_s": 2.01, "quadrupole_splitting_mm_per_s": 1.15, "Vzz_1e21_V_per_m2": -13.8, "asymmetry": 0, "Vzz_axis": "along c (towards a neighbouring Pt)"}, "Sn2": {"isomer_shift_mm_per_s": 2.16, "quadrupole_splitting_mm_per_s": -1.45, "Vzz_1e21_V_per_m2": 17.5, "asymmetry": 0.08, "Vzz_axis": "at right angles to c"}}, "mean_isomer_shift_mm_per_s": 2.11}, "ground_state": {"method": "r²SCAN", "program": "dft", "energy_above_hull_meV_per_atom": 86, "magnetic_order": "none"}, "notes_on_the_results": {"notes": ["By Löwdin's projections, Sn1's valence shell holds 1.45 s and 2.89 p electrons, of which the p orbital along the axis of Vzz holds 1.03 electrons, and the two across it 0.93 each on average; Sn2's valence shell holds 1.51 s and 2.66 p electrons, of which the p orbital along the axis of Vzz holds 0.73 electrons, and the two across it 0.96 each on average. These counts move charge from anions to cations, so they compare only between sites with like neighbours, and to about 0.03 electron. In our tests such counts followed large changes of a gradient, but not always those of about 10%. In a few test crystals an s electron was worth about +3.6 mm/s of shift, and a p electron −0.4."]}, "run_times": {"this_property": ["r²SCAN single point with electric field gradients, 2 runs (5 atoms): 21 s (1,600 k-points) and 27 s (3,200 k-points) on 4 vCPUs (AMD EPYC).", "r²SCAN single point (5 atoms, 864 k-points): 15 s on 4 vCPUs (AMD EPYC).", "Together these used 4.2 vCPU-minutes."]}}